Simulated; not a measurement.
{"formula": "EuSnSi3O9", "space_group": "P-6c2", "property": "effective masses", "method": {"name": "r²SCAN without spin–orbit coupling or phonons, as the bare bands' conductivity masses, averaged over each edge's carriers at 300 K", "program": "The DFT code and BoltzTraP2 26.3.1", "known_error": "We have no test on magnets or on bands as narrow as its holes', whose masses depend strongly on the functional, and whose real carriers often hop as small polarons."}, "notes": ["A carrier's mass is the harmonic mean over directions.", "The distance to the next band is the least at one k-point, among the states within 0.1 eV of the edge.", "A density-of-states mass is that of one band with both spins which would hold as many carriers.", "The moments are held in their order, which a real crystal may have lost at 300 K. Another order, even of nearly the same energy, can halve or double a heavy mass.", "Values are capped at 50 mₑ. A heavier mass is only rough, and the interpolation's noise can make it far too light.", "r²SCAN puts europium's filled 4f states too high, so the holes here may be theirs where a real crystal's aren't.", "The remaining notes are on the crystal's structure and ground state.", "r²SCAN can make the volume of a compound of divalent Eu 5% too small.", "r²SCAN puts europium's filled 4f states too high, so the real gap may be much wider than r²SCAN's.", "With spin–orbit coupling a gap in r²SCAN is usually too narrow, so it needn't be nearer the real one than the gap without.", "r²SCAN can choose the wrong magnetic order, or give one to a crystal that really has none."], "caution": "Some of these results are doubtful; see the notes after them.", "values": {"electron_mass_mₑ": 0.65, "electron_masses_by_direction_mₑ": {"in the ab plane": 0.69, "along c": 0.59}, "electron_density_of_states_mass_mₑ": 0.43, "effective_density_of_conduction_states_at_300_K_per_cm3": 7e+18, "conduction_bottom_at": "Γ", "distance_to_the_next_conduction_band_of_its_spin_eV": 1.5, "distance_to_the_conduction_bottom_of_the_other_spin_eV": 0.11, "hole_mass_mₑ": "over 50", "hole_masses_by_direction_mₑ": {"in the ab plane": "over 50", "along c": "over 50"}, "hole_density_of_states_mass_mₑ": 34, "effective_density_of_valence_states_at_300_K_per_cm3": 4.9e+21, "valence_top_at": "K", "distance_to_the_next_valence_band_of_its_spin_eV": 0.0, "distance_to_the_valence_top_of_the_other_spin_eV": "over 3"}, "structure": {"cell": {"a": 6.609, "c": 9.894}, "sites": [["Eu", "2a", 0, 0, 0], ["Sn", "2c", "1/3", "2/3", 0], ["Si", "6k", 0.4368, 0.0501, 0.25], ["O", "6k", 0.4161, 0.2864, 0.25], ["O", "12l", 0.0872, 0.3956, 0.1133]], "relaxed_in": "r²SCAN", "starting_structure": "a guess, made by putting other elements into another crystal's structure, and relaxing or resizing it with learned potentials"}, "ground_state": {"method": "r²SCAN", "program": "dft", "energy_above_hull_meV_per_atom": 15, "magnetic_order": "ferromagnetic", "kind_of_order_is_decided_in_this_method": false}, "notes_on_the_results": {"notes": ["Spin–orbit coupling, which is left out, takes much of r²SCAN's gap, so the real masses may be far from these, and even several times lighter.", "Holes, whose edge lies at K: 660 mₑ in the ab plane and 160 along c, with a harmonic mean of 320. Their density-of-states mass, that of one band with both spins which would hold as many carriers as all their valleys do, is 33.5 mₑ. At the edge's own wavevector, the next band of its spin lies 0.03 eV lower. Among the states within 0.1 eV of the edge, that vertical distance falls to zero. The other spin's edge lies about 4.32 eV lower.", "The gap of these bands, 0.16 eV, is well under HSE06's, 2.27, so their edges may be other states than the real ones, or have other shapes.", "A check of the slopes at some points suggests that the interpolation makes the holes about 10% too heavy.", "The remaining notes are on the crystal's structure and ground state.", "Going by its formulas, the lowest mixture of competing phases holds more trivalent Eu than the crystal does. r²SCAN binds that ion too weakly, and so puts the crystal too low against that mixture.", "The magnetic order is undecided, since the lowest states are too close to rank with confidence."]}, "run_times": {"this_property": ["r²SCAN single point with band energies, 5 runs (28 atoms, 144 k-points, spin-polarised): from 40 s (bands at 24 k-points) to 3.8 min (bands at 320 k-points) on 16 vCPUs (Intel Xeon), summing to 9.7 min.", "BoltzTraP2, band interpolation and Boltzmann transport (28 atoms, 16 bands, 80 irreducible k-points): 6 s on 4 vCPUs (Intel Xeon).", "Together these used 2.6 vCPU-hours."]}}